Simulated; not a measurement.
{"formula": "K2YGaCl6", "space_group": "R3", "property": "band gap", "method": {"name": "HSE06, without phonons or spin–orbit coupling, but for the values that name the coupling", "program": "dft"}, "notes": ["Coordinates of k are in the reciprocal axes of the conventional cell."], "structure": {"cell": {"a": 7.576, "c": 18.361}, "sites": [["K", "3a", 0, 0, 0], ["K", "3a", 0, 0, 0.488], ["Y", "3a", 0, 0, 0.7107], ["Ga", "3a", 0, 0, 0.2187], ["Cl", "9b", 0.0136, 0.4069, 0.4529], ["Cl", "9b", 0.0772, 0.7051, 0.2894]], "relaxed_in": "r²SCAN+rVV10", "starting_structure": "a calculated one from the Alexandria database"}, "values": {"band_gap_eV": 4.66, "gap_type": "indirect", "valence_top_at": "zone-boundary point k = (0, 0, 1.5)", "conduction_bottom_at": "zone-boundary point k = (0.5, 0, 0.5)", "least_direct_gap_eV": 4.71, "least_direct_gap_at": "zone-boundary point k = (0.5, 0, 0.5)", "band_gap_with_spin_orbit_eV": 4.65}, "ground_state": {"method": "r²SCAN+rVV10", "program": "dft", "energy_above_hull_meV_per_atom": 98, "band_gap_eV": 3.98, "magnetic_order": "none"}, "notes_on_the_results": {"notes": ["The gap with spin–orbit coupling is HSE06's, less the 0.01 eV that the coupling takes from the gap in r²SCAN on this structure."], "on_the_method": {"known_error": "In our tests on ten ionic halides to which it gave 4 to 6 eV, HSE06 was 1.1 to 2.6 eV narrower than the measured band gap."}}, "run_times": {"this_property": ["HSE06 single point with band energies (10 atoms, 16 k-points, bands at 2 k-points): 12 s on 16 vCPUs (Intel Xeon).", "r²SCAN single point, 2 runs (10 atoms): 7 s (3×3×3 k-mesh) and 21 s (5×5×5 k-mesh) on 4 vCPUs (Intel Xeon).", "r²SCAN single point with band energies, 2 runs (10 atoms, 3×3×3 k-mesh): 11 s (bands at 10 k-points) and 23 s (bands at 42 k-points) on 4 vCPUs (Intel Xeon).", "r²SCAN+SOC single point with band energies (10 atoms, 3×3×3 k-mesh, with a search for the band edges over many further k-points): 19 s on 16 vCPUs (Intel Xeon).", "Together these used 12 vCPU-minutes.", "Of these, the runs added for a study of the band edges with spin–orbit coupling (methods run: r²SCAN, r²SCAN+SOC) used 9.2 vCPU-minutes.", "A calculation may also rest on runs that weren't added for it."]}}